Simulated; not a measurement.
{"step": "Rh(hfac)(CO)* → Rh(hfac)* + CO*", "abbreviations": {"hfac": "hexafluoroacetylacetonate, C5HO2F6"}, "face": "Rh(100)", "about": "Part of a network of reactions for the thermal atomic layer deposition of Rh on itself. The slab was cut from the crystal at rev-vdW-DF2's lattice (a = 3.811 Å), and is 7.6 Å thick, with its lowest 60% of atoms held. In rev-vdW-DF2 its surface energy is 14% above that of the lowest face that was tried, (111). In rev-vdW-DF2's tests of this slab with Cl, CO and an adatom, a finer k-mesh than the energies' moved an energy of adsorption by up to 0.01 eV (0.6%), a wider cell (where the site was the same) by 0.007 eV (0.4%), and more held layers by 0.02 eV (1.1%), where the percentages are of those energies' mean size.", "method": "Plane-wave PAW DFT in our DFT code. rev-vdW-DF2 made the structures and vibrations, from starts that learned potentials proposed, and r²SCAN+rVV10, optB88-vdW and RPBE are single points on those structures. optB88-vdW is close kin to rev-vdW-DF2, so their agreement shows little, and RPBE has no dispersion, so it binds large fragments too weakly. A star marks what is adsorbed. Each fragment is alone in its cell on a clean face, where a film that grows is crowded and rough. Energies are electronic, with no zero-point energy unless they say so. The slab is Rh125, with its lowest 75 atoms held, in a cell of 1.82 nm² by 25 Å, with a dipole correction. Its k-mesh is 2×2 shifted for structures and 3×3 shifted for energies, which are extrapolated from a Gaussian smearing of 0.2 eV. Each energy had a search for lower electronic states. rev-vdW-DF2's also tested for a magnet, and the other methods have spin only where it found one. Wavenumbers are with the slab held still, so by the reduced mass the stretch of a bond to one of its atoms is too low, by up to about half where that atom is much the lighter. Reactants and products are each at their lowest found, and apart, from runs that aren't among those timed here. Atoms count as bonded within 1.22 times the sum of their covalent radii plus 0.1 Å, and hollows of different stacking aren't told apart.", "search": "The learned potential PET-MAD began 18 scans and 40 guesses with the bonds half made, and refined the lowest, which it also tried at 24 other places. Another learned potential climbed from 32 copies of the lowest tops. DFT tried 2 of the lowest paths, and a lower one may exist. Moves between sites and conformers are taken to be faster than the step. One calculator jumped between all these structures, which is the likely cause of any warning on its trajectory's energy.", "known_errors": ["Against 15 barriers of small molecules on Ru, Rh, Ir and NiAl, derived from measurements (three are those of functionals that match molecular beams, one of them RPBE), the mean absolute error was 0.41 eV (46% of the mean size) in rev-vdW-DF2, 0.50 (55%) in r²SCAN+rVV10, 0.35 (39%) in optB88-vdW and 0.16 (18%) in RPBE. On average rev-vdW-DF2 put the 7 from the gas 0.56 eV (77%) too low, the 5 splittings on the surface 0.29 eV (31%) too low and the 3 recombinations 0.28 eV (22%) too high. In rev-vdW-DF2, 29 differences between them of over 0.2 eV (0.87 on average) were 58% off, and 86% had the right sign. So rev-vdW-DF2 missed our pass mark (0.2 eV and 25%, with differences under 50% off and 85% right in sign). RPBE met it. Trends between faces are barely tested. No measured case had a halogen, a precursor or a large ligand, or was on Mo or a silicide.", "In all 26 whole reactions that were checked against tabulated enthalpies (of metal halides, carbonyls and RuO₄), all four methods put the way from the gaseous precursor to the film too far uphill, by a mean 1.6 to 1.9 eV a molecule (47% to 57% of the mean size). Their spread doesn't show this error, and how it's shared among the steps is unknown.", "A random 162 steps were searched again on PET-MAD alone, about three times as hard and from another seed. In rev-vdW-DF2 its top was over 0.1 eV lower (about 14% of a typical barrier) in 24, and that much higher in 11. Only 10 of the lower ones were converged saddles that lead to the products, and those were at most 0.5 eV lower.", "As a test of the program alone, VASP made r²SCAN+rVV10 single points on the same structures for 1099 steps of smaller fragments without spin. Its barriers differed from our DFT code's by a mean 0.004 eV (0.6% of their mean size), and by at most 0.03."], "outcome": "The top is a saddle that was converged on DFT's forces, with a negative curvature along its mode. DFT relaxations from its two sides gave the structures before and after it. Those could stop at 0.05 eV/Å, so either may be a shelf and no true minimum.", "top_above_the_reactants_eV": {"rev-vdW-DF2": 0.46, "r²SCAN+rVV10": 0.43, "optB88-vdW": 0.45, "RPBE": 0.47, "range": "0.04 eV, 9% of their mean size (0.03 eV without RPBE)"}, "reaction_energy_eV": {"rev-vdW-DF2": 0.27, "r²SCAN+rVV10": 0.27, "optB88-vdW": 0.27, "RPBE": 0.26, "range": "0.01 eV, 4% of their mean size (0.00 eV without RPBE)", "signs": "agree"}, "rates": {"about": "By transition-state theory, at kT/h over the highest in free energy of the top and the two sides, with no tunnelling, diffusion or count of equivalent paths. Where two fragments meet, a constant is per site, and is to be multiplied by both coverages. The adsorbate's atoms vibrate harmonically on a rigid slab, with imaginary modes and those under 50 cm⁻¹ raised to that, which understates the entropy of what is loosely bound.", "°C": [200, 300, 400], "forward": {"rev-vdW-DF2_zero_point_change_to_the_top_eV": -0.02, "rev-vdW-DF2_prefactor_over_the_top_at_300_°C_per_s": "6.1e+12", "log10_rate_constant_per_s": {"rev-vdW-DF2": [8.0, 8.9, 9.5], "r²SCAN+rVV10": [8.4, 9.2, 9.7], "optB88-vdW": [8.1, 8.9, 9.5], "RPBE": [7.9, 8.8, 9.4], "range": [0.5, 0.4, 0.3], "range_without_RPBE": [0.4, 0.3, 0.2]}}, "backward": {"rev-vdW-DF2_zero_point_change_to_the_top_eV": 0.0, "rev-vdW-DF2_prefactor_over_the_top_at_300_°C_per_s": "3.6e+12", "log10_rate_constant_per_s": {"rev-vdW-DF2": [10.5, 10.9, 11.1], "r²SCAN+rVV10": [10.8, 11.2, 11.4], "optB88-vdW": [10.6, 10.9, 11.2], "RPBE": [10.3, 10.7, 11.0], "range": [0.5, 0.5, 0.4], "range_without_RPBE": [0.3, 0.3, 0.3]}}}, "in_rev-vdW-DF2": {"apart": {"Rh(hfac)(CO)*": "Rh to 4 Rh; C to 1 Rh (×3); O to 1 Rh (×2); C to 2 Rh", "Rh(hfac)*": "Rh to 4 Rh; O to 1 Rh (×2); C to 1 Rh (×2); C to 2 Rh", "CO*": "C to 2 Rh"}, "along_the_path": {"before": {"eV_against_the_top_on_the_structures_mesh": -0.45, "parting_Rh1–C2_Å": 1.96, "bonded": "Rh to 4 Rh; C to 1 Rh (×3); O to 1 Rh (×2); C to 2 Rh"}, "top": {"eV_against_the_top_on_the_structures_mesh": 0.0, "parting_Rh1–C2_Å": 2.78, "bonded": "Rh to 4 Rh; C to 1 Rh (×3); O to 1 Rh (×2); C to 2 Rh"}, "after": {"eV_against_the_top_on_the_structures_mesh": -0.19, "parting_Rh1–C2_Å": 3.21, "bonded": "Rh to 4 Rh; C to 2 Rh (×2); O to 1 Rh (×2); C to 1 Rh (×2)"}}, "at_the_top": {"bonds_to_the_slab_Å": {"Rh1–Rh(s)": [2.49, 2.51, 2.59, 2.64], "C2–Rh(s)": [1.85], "O4–Rh(s)": [2.02], "C5–Rh(s)": [2.12], "C6–Rh(s)": [2.33, 2.39], "C8–Rh(s)": [2.13], "O9–Rh(s)": [2.07]}, "own_bonds_Å": {"C2–O3": 1.16, "O4–C5": 1.33, "C5–C6": 1.47, "C6–C8": 1.47, "Rh1–O9": 2.21, "C8–O9": 1.36, "C8–C10": 1.53, "C10–F11": 1.36, "C10–F12": 1.36, "C10–F13": 1.35, "C5–C14": 1.54, "C14–F15": 1.36, "C14–F16": 1.36, "C14–F17": 1.35}, "bader_charge_e": -1.07, "bader_charges_e": {"Rh1": 0.23, "C2": 0.89, "O3": -1.09, "O4": -0.96, "C5": 0.62, "C6": -0.12, "C8": 0.54, "O9": -0.97, "C10": 1.75, "F11": -0.61, "F12": -0.64, "F13": -0.64, "C14": 1.74, "F15": -0.64, "F16": -0.64, "F17": -0.61}, "work_function_eV": {"clean": 5.37, "with_it": 5.58}, "d_band_centre_of_the_bonded_atoms_when_clean_eV": -1.69, "largest_move_of_a_slab_atom_Å": 0.25, "wavenumbers_cm-1": "103i 35 46 51 57 60 64 73 95 107 142 158 166 191 210 222 235 254 302 338 349 354 372 379 436 446 458 491 507 546 565 602 637 681 717 763 799 886 975 1007 1057 1070 1087 1096 1159 1187 1200 1227 1353 1924 3079", "structure_Å": "Rh1 0.00 0.00 1.73; C2 1.71 -2.18 1.89; O3 1.81 -2.56 2.99; O4 -1.77 4.15 1.98; C5 -3.09 4.00 2.06; C6 -3.74 2.68 2.02; H7 -4.74 2.66 2.46; C8 -3.02 1.41 2.09; O9 -1.66 1.43 2.04; C10 -3.55 0.40 3.11; F11 -3.13 0.74 4.35; F12 -3.09 -0.86 2.87; F13 -4.90 0.35 3.13; C14 -3.71 4.99 3.05; F15 -5.07 4.94 3.08; F16 -3.36 6.28 2.77; F17 -3.28 4.73 4.31; Rh(s) -1.17 -1.38 0.02; Rh(s) -1.18 1.42 0.03; Rh(s) 1.60 -1.38 0.23; Rh(s) 1.53 1.34 0.05; Rh(s) -1.16 4.11 0.06; Rh(s) -3.89 4.08 0.09; Rh(s) -3.87 1.32 0.14"}}, "notes": ["Whatever has over nine atoms other than H is in a wider cell than the rest. Each energy is taken against its own cell's clean slab."], "run_times": ["a search for a fragment's poses with the learned potential PET-MAD (142 atoms): 1,958 s on 16 vCPUs (AMD EPYC).", "a search for a step's saddles with the learned potential PET-MAD (142 atoms): 1,283 s on 16 vCPUs (Intel Xeon).", "rev-vdW-DF2 search for a saddle and its ends in our DFT code, with the learned potential PET-MAD choosing the steps (142 atoms): 3,437 s on 16 vCPUs (Intel Xeon).", "rev-vdW-DF2 relaxation of a slab in our DFT code (125 atoms): 209 s on 16 vCPUs (Intel Xeon).", "a run of our DFT code that needed more memory, 2 runs (125 to 142 atoms): 430 to 912 s each on 16 vCPUs (Intel Xeon).", "rev-vdW-DF2 single point on a slab in our DFT code, with a search for lower electronic states, 2 runs (125 to 142 atoms): 1,073 to 1,797 s each on 32 vCPUs (Intel Xeon).", "r²SCAN+rVV10 single point on a slab in our DFT code, with a search for lower electronic states, 2 runs (125 to 142 atoms): 561 to 588 s each on 16 vCPUs (AMD EPYC, Intel Xeon).", "optB88-vdW single point on a slab in our DFT code, with a search for lower electronic states, 2 runs (125 to 142 atoms): 151 to 183 s each on 16 vCPUs (AMD EPYC).", "RPBE single point on a slab in our DFT code, with a search for lower electronic states, 2 runs (125 to 142 atoms): 253 to 285 s each on 16 vCPUs (AMD EPYC, Intel Xeon).", "rev-vdW-DF2 single point on a slab in our DFT code, with a search for lower electronic states (125 atoms): 210 s on 16 vCPUs (Intel Xeon).", "searches for saddles and their ends with a learned potential, and not DFT (142 atoms): 36 s on one shared H100.", "rev-vdW-DF2 force constants of an adsorbate by finite differences in our DFT code, 3 runs (142 atoms): 1,384 to 2,540 s each on 16 vCPUs (AMD EPYC)."]}